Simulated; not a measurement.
{"film": "Ni", "face": "Ni(111)", "precursor": "Ni(dmap)2", "co_reactants": ["AlH3(N(CH3)3)"], "abbreviations": {"Hdmap": "1-dimethylamino-2-propanol, C5H13NO", "dmap": "1-dimethylamino-2-propoxide, C5H12NO"}, "about": "A calculated cycle of thermal atomic layer deposition (ALD), in growth on one face of the film itself, so it says nothing of nucleation on another material. Its values are calculated, and use a measurement only where they say so. The precursor and the process may never have been tried, and volatility wasn't calculated. * marks an adsorbed species, (g) a gas and (s) a solid. Formulas show which atoms are joined, and no multiple bonds.", "caveat": "In rev-vdW-DF2's tests of this slab with Cl, CO and an adatom, a finer k-mesh than the energies' moved an energy of adsorption by up to 0.01 eV (0.8%), a wider cell (where the site was the same) by 0.007 eV (0.4%), and more held layers by 0.01 eV (0.6%), where the percentages are of those energies' mean size. r²SCAN+rVV10 makes the clean slab a stronger magnet than rev-vdW-DF2 does (0.81 μB an atom against 0.65), and can stand apart on it: counted from CH₄ and H₂, it puts a C atom 0.48 eV higher, against at most 0.13 on the pure metals without spin.", "series": ["Thermal ALD on Ni(111) with AlH3(N(CH3)3), in which the metal's precursor changes", "Thermal ALD on Ni(111) from Ni(dmap)2, in which the co-reactant changes", "Thermal ALD from Ni(dmap)2 and AlH3(N(CH3)3), in which the film or its face changes"], "method": {"slab": "The slab was cut from the crystal at rev-vdW-DF2's lattice (a = 3.497 Å), and is 6.1 Å thick, with its lowest 50% of atoms held. It's a magnet in rev-vdW-DF2, with up to 0.7 μB on an atom, and the learned potentials that proposed its structures take no spin.", "dft": "Plane-wave PAW DFT in our DFT code. Each adsorbed fragment and each step was calculated alone on a slab about 11 to 14 Å wide. Learned potentials proposed poses and paths, and rev-vdW-DF2 gave the structures and the adsorbates' harmonic vibrations. r²SCAN+rVV10, optB88-vdW and RPBE are single points on those. optB88-vdW is close kin to rev-vdW-DF2, so their agreement shows little. RPBE has no dispersion, and can leave a molecule unbound on those structures, which acts as a false barrier to its landing, so its kinetics means little for bulky precursors.", "network": "The steps were listed by rule: the loss of each ligand, the scissions of small fragments, chosen transfers of H and of ligands, and the ways to volatile products. A step outside that list may be faster. A metal complex or silane that any of our cycles doses is taken only in the pose in which it lands, even where a step makes it on the face. Some have a form that is lower by 0.2 to about 2 eV, so such a step can be far too slow. A larger ligand breaks down only by the one or two routes that a rough search with the learned potential PET-MAD found easiest, and takes H in one order. That choice matters: for one Ru precursor, adding other cycles' carbon fragments cut the growth 7 to 600 times, and the precursor's own deposition thousands of times. The co-reactant by itself runs on all this cycle's steps, which depend on the precursor's ligands, so its own deposit, and whether growth counts as self-limited, can differ greatly between cycles on one face.", "rates": "Harmonic transition-state theory, on the adsorbates' own modes less a saddle's lowest, with those under 50 cm⁻¹ raised to that, and ideal gases with their full entropy. There's no tunnelling, and equivalent paths count once. Diffusion and a molecule's landing in its adsorbed state are assumed to have no barrier. An atom joins or leaves a solid, with no barrier, as a bare adatom. On a flat face a lone one usually lies well above the solid, so the last ligand may leave more easily at a real step or island. A metal atom can also do so with one of the face's O, as at a kink, and in a further run with one halogen. Either can give etching, which may or may not be real. Where DFT's layers of a compound film's own elements, or of Al or Zn, gather into islands, atoms also pass straight between those and the solids, which can speed etching as well as growth, though a step's values are a lone adatom's. Other atoms first have to leave theirs.", "simulation": "Our own mean-field rate equations, with 15 sites a nm² and nothing fitted to measurements, ran from the clean face for up to 100 cycles. Residues can go on building up for thousands, so even a growth that isn't marked as still changing may later fall, or stop. By-products never return, one with a metal, Si or B but no C or H leaves no faster than its vapour pressure in that functional allows (where it isn't also a reactant, and the calculated solids and 100 Pa of O2 can make it up; RPBE's is often many powers of ten above the others', and can give false etching), and the face keeps its structure. In a cycle, residues stay on top and block the face, and a solid that their chemical potentials favour is only noted. The precursor was also run by itself, on the steps that all its cycles on this face share, and once more with its metal's carbides, nitrides, oxides and phosphides free to grow and one atomic layer of the film within reach. Any carbon of its own can also become graphite, with no barrier, in a third such run, and in no other. In those three its own O, and its N except on a nitride, are crowded as its other fragments are. No other solid has a surface of its own, so the model can miss the growth of an oxide that ends a real window. The cycles ended sooner only where they repeated exactly, or were very slow to integrate. Any others are marked as still changing if their deposit varied by over 5% plus 0.005 atoms a nm² in the last 30, unless they swing. A swing's mean can depend on the time steps. Bare foreign adatoms that are under 1e-20 a site name no solid, unless the face also holds islands of them, or bare carbon chains.", "crowding": "A fragment's binding weakens as in DFT's layers of it, or of one with the same two or more atoms other than H, and steeply beyond the densest, which a small cell can make too sharp for a large ligand. Any other, and NH3, is raised by the layer's spreading pressure times its van der Waals footprint, and if it's volatile by at most its binding. Any attraction in DFT's layers is left out, unless single atoms gather into islands. A gas with a calculated vapour pressure counts as volatile above 1e-4 Pa, a sharp switch that can itself start or stop the growth. Only this cycle's own layers lend their curves, so another cycle on this face may crowd the same fragment differently. A molecule that may lie on top of the layer takes almost no room, so one that evaporates slowly can pile up past a layer. A metal complex's saddle is raised as its reactants are, and any other by the mean of its two sides. There are no hydrogen bonds between unlike species, so NH3 and H2O are hindered too much. In 5678 of our rev-vdW-DF2 calculations of a fragment or a saddle in a layer of another, made after this rule was chosen, the mean rise was 0.52 eV, and 0.80 eV by this rule, whose mean error was 0.50 eV (77% of the rises' mean size). 40% of those layers were of O, CO, Cl or F, and 75% on pure metals. A full layer can jam, since a step's products need their whole size in it, which can give a false lack of growth. Growth can be very sensitive to those sizes: making one residue 7% smaller cut one cycle's a hundredfold, and giving fragments that differ only in H their own sizes, in place of one, moved some onsets by over 200 K, in several functionals alike. The model also assumes that H crowds only H, that bare metal atoms crowd only each other, that a co-reactant's own O, N, halogen, Si, B, Al or Zn species crowd only each other (but for O beside a halide or oxide precursor), and that all the rest crowd each other. In DFT's layers those groups do crowd each other. The assumption stands in for a real layer's defects and for reactions on top of it, so the groups' amounts can add up to more than a real face holds. One further run has a single group. Where a layer was calculated in two cells, and its lone fragment binds more strongly in the wider one than in the narrower, that gain is left out, as is any smaller repulsion. Once off its Al, the alane's amine is crowded with the precursor's residues, on its own layer's curve, but is raised by at most its binding."}, "checks_against_measurements": ["This model missed our pass mark against published processes (70% of each outcome right, and temperatures within 50 K, better than guessing their median and 75% in order). So did an earlier version, whose cases guided its changes. It ran at its own doses, on flat faces, and is fitted to no case, but wasn't built blind to any. Growth counted, self-limited or not, at any temperature that the paper tried, unless one foreign solid stayed favoured. The figures are rev-vdW-DF2's. Its new cases are too few for a pass. Of 6 processes that grew the metal, it grew it in 3, but all of those are just old cases with one more dose. In 6 that grew an oxide or a nitride, it grew no metal, but nothing else either. Many of the published ones are only upper bounds, and one is disputed. On the old cases, which are no test of the changes, it grew the metal in 19 of the 24 that did (RPBE in 4, and rev-vdW-DF2 in 2 if every adsorbate crowds every other), and wrongly in 3 of the 11 that didn't. It was off by 78 K (16%; +58 K) in 18 lowest reported temperatures of growth, against 47 K for guessing, and by 267 K (50%; +255 K) in 8 of decomposition, or 126 K (24%; +37 K) with graphite, against 86 K. Temperatures outside 50 to 650 °C count as those ends, and without graphite 9 of the 15 precursors didn't decompose below 650 °C. Most of the processes that grew the metal burn the ligands of Ru, Rh or Ir, and none confirms the model's growth from a chloride, or of a silicide or an aluminide.", "The model also missed our pass mark on published processes for Co, Cu, Ni, Pt, W and four nitrides, with no silicide or aluminide among them. They were listed beforehand, but the model was then changed after runs on closely related cycles, and a few weren't calculated. In rev-vdW-DF2 it grew the metal in 13 of 15 that did (7 if every adsorbate crowds every other, and 4 in RPBE), though two of those were only a Cu precursor's own decomposition. The count stayed at 13 until more of nitrogen's steps were added, which made it 14, but that came after these results had been seen, so the gain is no test. It grew the metal in just 2 of 12 more that had been set aside as poorer tests. It grew a conducting nitride in 2 of 10 that did, and only from 450 °C. Of 28 that gave an oxide, another nitride or nothing, it wrongly grew the conductor in 11 (4 with that crowding), and nothing in 14. With O₂ or O₃ as the only co-reactant, all 12 processes of Co, Cu, Ni and W really gave oxides, but it gave the metal in 7. It was off by a mean 122 K (23% of the absolute temperature; +89 K with its sign) in 11 lowest reported temperatures of growth, most of all on the nitrides, against 79 K for guessing their median. In 11 temperatures of decomposition, many only bounds and none on Cu or Ni, it was off by 264 K (51%; +264 K), or 135 K (26%; +84 K) with graphite, against 66 K. Those figures count as 650 °C the 2 that didn't grow below that, and the 7 that didn't decompose (1 with graphite).", "Against the tabulated enthalpies of 26 whole reactions of 12 precursors (halides, carbonyls and RuO₄), for each molecule of precursor, the mean absolute error was 1.57 eV (47% of the mean size) in rev-vdW-DF2, 1.59 (47%) in r²SCAN+rVV10, 1.94 (57%) in optB88-vdW and 1.76 (52%) in RPBE. Every one was too far uphill in every method, so the methods' spread doesn't show this error. VASP repeated three of them in all but RPBE, and was a further 0.05 to 0.36 eV uphill (2% to 13% of the error). In rev-vdW-DF2, 93 differences between them of over 0.3 eV (5.1 on average) were 15% off, and 95% had the right sign. So rev-vdW-DF2 missed our pass mark (0.5 eV and 15%). For 3 that burn two precursors' ligands, the mean absolute error was 5.53 eV (8.9% of the mean size) in rev-vdW-DF2, 4.46 (7.1%) in r²SCAN+rVV10, 5.67 (9.1%) in optB88-vdW and 4.88 (7.8%) in RPBE. So rev-vdW-DF2 missed our pass mark (the same).", "Against 15 barriers of small molecules on Ru, Rh, Ir and NiAl, derived from measurements (three are those of functionals that match molecular beams, one of them RPBE), the mean absolute error was 0.41 eV (46% of the mean size) in rev-vdW-DF2, 0.50 (55%) in r²SCAN+rVV10, 0.35 (39%) in optB88-vdW and 0.16 (18%) in RPBE. On average rev-vdW-DF2 put the 7 from the gas 0.56 eV (77%) too low, the 5 splittings on the surface 0.29 eV (31%) too low and the 3 recombinations 0.28 eV (22%) too high. In rev-vdW-DF2, 29 differences between them of over 0.2 eV (0.87 on average) were 58% off, and 86% had the right sign. So rev-vdW-DF2 missed our pass mark (0.2 eV and 25%, with differences under 50% off and 85% right in sign). RPBE met it. Trends between faces are barely tested. No measured case had a halogen, a precursor or a large ligand, or was on Mo or a silicide.", "Against 9 binding energies of H, O and small molecules on Ru, Rh and Ir, derived from measurements, the mean absolute error was 0.33 eV (29% of the mean size) in rev-vdW-DF2, 0.49 (43%) in r²SCAN+rVV10, 0.33 (29%) in optB88-vdW and 0.29 (25%) in RPBE. In rev-vdW-DF2, all of them were too strong. RPBE's error is mostly that of NH₃ and two alkanes, which it binds too weakly or not at all. So rev-vdW-DF2 missed our pass mark (0.2 eV and 25%, with differences under 50% off and 85% right in sign). Trends between faces are barely tested. No measured case had a halogen, a precursor or a large ligand, or was on Mo or a compound."], "this_network": {"fragments": 93, "steps": {"with a saddle": 133, "with no saddle on their lowest proposed path": 5, "with an estimated top": 3, "dropped, since a fragment of theirs falls apart by itself": 1}, "layers": 19}, "how_steps_are_given": "All are for the bare face, and count from reactants that lie apart, so crowding changes them. A rate is the constant times each reactant's coverage, and a landing's is for one site at its dose's pressure. The lists of fastest steps rank only scissions, chosen transfers and desorption, and not additions or most other reverse steps, which may be faster.", "cycle": {"simulation": "rev-vdW-DF2's at 225 °C", "route": "One closed route along that cycle's net flows, for one unit of Ni. Others run beside it, so its net reaction needn't be the balance. On balance this route takes up no AlH3(N(CH3)3).", "net": {"reaction": "Ni(dmap)2(g) → Ni(s) + 2 CH3N(CH3)CH2C(CH3)O(g) + H2(g)", "electronic energy, and free energy at 200, 300 and 400 °C with each gas at 1 bar, in eV": {"rev-vdW-DF2": [1.03, -1.21, -1.61, -2.01], "r²SCAN+rVV10": [1.39, -0.84, -1.24, -1.64], "optB88-vdW": [1.13, -1.11, -1.51, -1.9], "RPBE": [0.17, -2.07, -2.47, -2.86]}, "by_other_methods": {"about": "Enthalpy at 298 K, partly from measurement. The gases and the solid's free atoms are in each method, in Gaussians, with rev-vdW-DF2's vibrations. It has no spin–orbit coupling, whose lowering of a heavy atom would put deposition further downhill. No rate or simulation uses it. Against the tabulated enthalpies of 12 reductions of gaseous halides and oxides by H₂, the mean absolute error was 0.46 eV (20% of the mean size) in ωB97M-V, 0.55 (23%) in ωB97M(2) and 0.35 (15%) in CCSD(T). So ωB97M-V missed our pass mark (0.5 eV and 15%). On the 26 reactions by which the slabs' methods were checked, the mean absolute error was 0.72 eV (21% of the mean size) in ωB97M-V, 0.85 (25%) in ωB97M(2) and 0.32 (9.4%) in CCSD(T). On the 3 that burn ligands, the mean absolute error was 1.68 eV (2.7% of the mean size) in ωB97M-V, 1.68 (2.7%) in ωB97M(2) and 0.32 (2.1%) in CCSD(T) (on the 1 that gave a value). No scored case had Rh or Ir. The double hybrid ωB97M(2) can break down on Ni and Co complexes: it gives 4.0 eV for Ni(CO)4 → Ni + 4 CO, over twice CCSD(T)'s 1.9. No scored case had Co.", "enthalpy_at_25_°C_eV": {"CCSD(T)": 1.46, "ωB97M-V": 0.66, "ωB97M(2)": 1.64}}}, "doses": [{"dose": "Ni(dmap)2", "sum": "Ni(dmap)2(g) → Ni(s) + 2 CH3N(CH3)CH2C(CH3)O(g) + H2(g)", "steps": [{"step": "Ni(dmap)2(g) → Ni(dmap)2*", "rev-vdW-DF2": [-2.28, 0.0, 3.7, 3.7, 3.6], "r²SCAN+rVV10": [-2.98, 0.0, 3.7, 3.7, 3.6], "optB88-vdW": [-2.53, 0.0, 3.7, 3.7, 3.6], "RPBE": [0.22, 0.22, -3.9, -3.4, -3.0]}, {"step": "Ni(dmap)2* → Ni(CH3N(CH3)CH2C(CH3)O)(dmap)* + H*", "rev-vdW-DF2": [-0.42, 0.79, 7.4, 8.6, 9.5], "r²SCAN+rVV10": [-0.34, 1.04, 4.7, 6.4, 7.7], "optB88-vdW": [-0.31, 0.86, 6.6, 8.0, 9.0], "RPBE": [0.09, 0.63, 9.1, 10.0, 10.7], "bonds_at_the_saddle": "C–H 1.68 Å", "log10_prefactor": 15.6}, {"step": "Ni(CH3N(CH3)CH2C(CH3)O)(dmap)* → Ni(dmap)* + CH3N(CH3)CH2C(CH3)O*", "note": "Its lowest proposed path had no saddle. Any further barrier is the height of a pose on that path over the lowest one.", "rev-vdW-DF2": [0.13, 0.61, 7.5, 8.7, 9.6], "r²SCAN+rVV10": [0.05, 0.53, 8.3, 9.4, 10.2], "optB88-vdW": [0.16, 0.57, 7.9, 9.0, 9.9], "RPBE": [-0.26, 0.49, 8.8, 9.8, 10.5], "log10_prefactor": 14.1}, {"step": "Ni(dmap)* → Ni* + dmap*", "note": "Its lowest proposed path had no saddle. Any further barrier is the height of a pose on that path over the lowest one.", "rev-vdW-DF2": [0.31, 6.1, 7.0, 7.7], "r²SCAN+rVV10": [0.21, 0.36, 8.0, 8.6, 9.0], "optB88-vdW": [0.31, 0.56, 5.9, 6.9, 7.6], "RPBE": [0.78, 1.17, -0.6, 1.5, 3.0], "log10_prefactor": 11.8}, {"step": "dmap* → CH3N(CH3)CH2C(CH3)O* + H*", "rev-vdW-DF2": [0.16, 0.87, 5.5, 6.9, 7.9], "r²SCAN+rVV10": [0.29, 1.0, 4.2, 5.8, 7.0], "optB88-vdW": [0.25, 0.97, 4.5, 6.1, 7.2], "RPBE": [0.39, 1.01, 4.1, 5.7, 6.8], "bonds_at_the_saddle": "C–H 1.50 Å", "log10_prefactor": 14.6}, {"step": "CH3N(CH3)CH2C(CH3)O* → CH3N(CH3)CH2C(CH3)O(g)", "times": "2", "rev-vdW-DF2": [1.6, 1.6, 3.7, 6.5, 8.5], "r²SCAN+rVV10": [2.11, 2.11, -1.7, 2.1, 4.8], "optB88-vdW": [1.68, 1.68, 2.9, 5.9, 7.9], "RPBE": [-0.38, 0.0, 13.0, 13.1, 13.1], "log10_prefactor": 20.6}, {"step": "2 H* → H2*, with no saddle by assumption", "note": "Many starts of H2* fell apart as they relaxed on the learned potential PET-MAD, so the simulation lets it split and rejoin with no saddle, beside any path that has one. DFT didn't test that.", "reaction_energy_eV": {"rev-vdW-DF2": 0.82, "r²SCAN+rVV10": 0.85, "optB88-vdW": 0.79, "RPBE": 0.76}}, {"step": "H2* → H2(g)", "rev-vdW-DF2": [0.26, 0.26, 11.8, 12.2, 12.4], "r²SCAN+rVV10": [0.35, 0.35, 10.9, 11.4, 11.7], "optB88-vdW": [0.2, 0.2, 12.5, 12.7, 12.9], "RPBE": [0.0, 0.0, 13.0, 13.1, 13.1], "log10_prefactor": 14.4}, {"step": "Ni* → Ni(s)", "reaction_energy_eV": {"rev-vdW-DF2": -1.17, "r²SCAN+rVV10": -1.26, "optB88-vdW": -1.11, "RPBE": -1.05}}]}]}, "competing_reactions": {"fastest_steps_of_each_reactant_and_ligand": {"Ni(dmap)2*": [{"step": "Ni(dmap)2* → Ni(CH3N(CH3)CH2C(CH3)O)(dmap)* + H*", "values": "as above"}, {"step": "Ni(dmap)2* → Ni(CH3N(CH2)CH2CH(CH3)O)(dmap)* + H*", "rev-vdW-DF2": [-0.37, 0.81, 5.6, 6.8, 7.7], "r²SCAN+rVV10": [-0.42, 0.89, 4.8, 6.2, 7.2], "optB88-vdW": [-0.21, 0.92, 4.5, 5.9, 6.9], "RPBE": [0.2, 1.14, 2.1, 4.0, 5.3], "bonds_at_the_saddle": "C–H 1.53 Å", "log10_prefactor": 14.0}, {"step": "Ni(dmap)2* + H* → Ni(dmap)* + Hdmap*", "note": "Its top is the highest of several saddles.", "rev-vdW-DF2": [0.39, 0.95, 4.1, 5.8, 7.0], "r²SCAN+rVV10": [0.66, 1.14, 2.0, 4.1, 5.5], "optB88-vdW": [0.41, 0.99, 3.7, 5.4, 6.7], "RPBE": [-0.14, 1.03, 3.2, 5.0, 6.3], "bonds_at_the_saddle": "Ni–O 1.96 Å, O–H 1.44 Å", "log10_prefactor": 14.1}, {"step": "Ni(dmap)2* → Ni(dmap)2(g)", "rev-vdW-DF2": [2.28, 2.28, -6.0, -1.9, 1.1], "r²SCAN+rVV10": [2.98, 2.98, -13.4, -7.9, -4.1], "optB88-vdW": [2.53, 2.53, -8.7, -4.0, -0.8], "RPBE": [-0.22, 0.0, 13.0, 13.1, 13.1], "log10_prefactor": 18.2}], "AlH3(N(CH3)3)*": [{"step": "AlH3(N(CH3)3)* → AlH2(N(CH3)3)* + H*", "rev-vdW-DF2": [-0.25, 0.01, 13.0, 13.1, 13.1], "r²SCAN+rVV10": [-0.17, 0.03, 12.9, 12.9, 13.0], "optB88-vdW": [-0.24, 0.02, 13.0, 13.1, 13.1], "RPBE": [-0.21, 0.02, 13.0, 13.0, 13.1], "bonds_at_the_saddle": "Al–H 2.01 Å", "log10_prefactor": 13.2}, {"step": "AlH3(N(CH3)3)* → AlH(N(CH3)3)* + 2 H*, with no saddle by assumption", "note": "Many starts of AlH3(N(CH3)3)* fell apart as they relaxed on the learned potential PET-MAD, so the simulation lets it split and rejoin with no saddle, beside any path that has one. DFT didn't test that.", "reaction_energy_eV": {"rev-vdW-DF2": -0.46, "r²SCAN+rVV10": -0.29, "optB88-vdW": -0.41, "RPBE": -0.42}}, {"step": "AlH3(N(CH3)3)* → AlH3* + N(CH3)3*", "note": "Its lowest proposed path only rose, with no saddle, so the barrier is a lower bound for that path.", "rev-vdW-DF2": [0.74, 1.55, -2.1, 0.6, 2.6], "r²SCAN+rVV10": [0.76, 1.75, -4.2, -1.1, 1.2], "optB88-vdW": [0.7, 1.57, -2.3, 0.5, 2.5], "RPBE": [1.15, 1.15, 1.0, 3.1, 4.6], "log10_prefactor": 14.3}, {"step": "AlH3(N(CH3)3)* → AlH3(N(CH3)3)(g)", "rev-vdW-DF2": [2.93, 2.93, -13.6, -8.3, -4.6], "r²SCAN+rVV10": [3.25, 3.25, -17.0, -11.1, -7.0], "optB88-vdW": [2.79, 2.79, -12.1, -7.1, -3.5], "RPBE": [1.76, 1.76, -1.1, 2.1, 4.2], "log10_prefactor": 17.5}], "dmap*": [{"step": "dmap* → CH3N(CH3)CH2C(CH3)O* + H*", "values": "as above"}, {"step": "dmap* → CH3N(CH2)CH2CH(CH3)O* + H*", "rev-vdW-DF2": [0.04, 0.88, 5.1, 6.4, 7.4], "r²SCAN+rVV10": [0.11, 0.9, 4.9, 6.3, 7.3], "optB88-vdW": [0.13, 0.99, 3.9, 5.5, 6.6], "RPBE": [0.28, 1.08, 2.9, 4.6, 5.9], "bonds_at_the_saddle": "C–H 1.53 Å", "log10_prefactor": 14.2}], "N(CH3)3*": [{"step": "N(CH3)3* → N(CH3)3(g)", "rev-vdW-DF2": [1.11, 1.11, 6.0, 7.8, 9.1], "r²SCAN+rVV10": [1.29, 1.29, 4.0, 6.2, 7.7], "optB88-vdW": [1.2, 1.2, 5.0, 7.0, 8.4], "RPBE": [0.0, 0.0, 13.0, 13.1, 13.1], "log10_prefactor": 17.6}, {"step": "N(CH3)3* → CH3N(CH2)CH3* + H*", "rev-vdW-DF2": [-0.05, 0.81, 5.7, 6.9, 7.8], "r²SCAN+rVV10": [-0.05, 0.85, 5.2, 6.5, 7.4], "optB88-vdW": [0.09, 0.92, 4.5, 5.9, 7.0], "RPBE": [0.26, 1.01, 3.5, 5.1, 6.3], "bonds_at_the_saddle": "C–H 1.51 Å", "log10_prefactor": 14.0}]}, "the_precursor_alone": {"gases_given_off_less_taken_up_per_nm2": {"CH3N(CH3)CH2C(CH3)O(g)": 92, "H2(g)": 63, "Ni(dmap)2(g)": -48, "HCN(g)": 3.1, "CO(g)": 2.8, "CO2(g)": 0.14, "C2H2(g)": 0.03}, "left_on_each_nm2": {"C2*": 4.7, "C*": 0.093}, "one_of_its_routes": "Ni(dmap)2(g) → Ni(s) + 2 CH3N(CH3)CH2C(CH3)O(g) + H2(g)", "steps": [{"step": "Ni(dmap)2(g) → Ni(dmap)2*", "values": "as above"}, {"step": "Ni(dmap)2* → Ni(CH3N(CH3)CH2C(CH3)O)(dmap)* + H*", "values": "as above"}, {"step": "Ni(CH3N(CH3)CH2C(CH3)O)(dmap)* → Ni(dmap)* + CH3N(CH3)CH2C(CH3)O*", "values": "as above"}, {"step": "Ni(dmap)* → Ni(CH3N(CH3)CH2C(CH3)O)* + H*", "rev-vdW-DF2": [0.11, 0.9, 5.8, 7.2, 8.2], "r²SCAN+rVV10": [0.34, 1.04, 4.4, 6.0, 7.2], "optB88-vdW": [0.17, 0.95, 5.3, 6.8, 7.8], "RPBE": [0.05, 0.99, 4.9, 6.4, 7.5], "bonds_at_the_saddle": "C–H 1.62 Å", "log10_prefactor": 15.1}, {"step": "Ni(CH3N(CH3)CH2C(CH3)O)* → Ni* + CH3N(CH3)CH2C(CH3)O*", "rev-vdW-DF2": [0.37, 0.68, 3.7, 4.9, 5.8], "r²SCAN+rVV10": [0.16, 0.35, 7.2, 7.8, 8.2], "optB88-vdW": [0.4, 0.71, 3.4, 4.7, 5.6], "RPBE": [1.12, 1.53, -5.4, -2.6, -0.6], "bonds_at_the_saddle": "Ni–O 2.56 Å", "log10_prefactor": 10.9}, {"step": "CH3N(CH3)CH2C(CH3)O* → CH3N(CH3)CH2C(CH3)O(g)", "times": "2", "values": "as above"}, {"step": "2 H* → H2*, with no saddle by assumption", "values": "as above"}, {"step": "H2* → H2(g)", "values": "as above"}, {"step": "Ni* → Ni(s)", "values": "as above"}]}, "by_thermodynamics": {"Ni(dmap)2": {"reaction": "Ni(dmap)2(g) → Ni(s) + 3 C(s) + CO2(g) + N2(g) + 6 CH4(g)", "electronic energy, and free energy at 200, 300 and 400 °C with each gas at 1 bar, in eV": {"rev-vdW-DF2": [-3.19, -8.85, -9.89, -10.92], "r²SCAN+rVV10": [-3.03, -8.68, -9.73, -10.75], "optB88-vdW": [-3.25, -8.9, -9.94, -10.97], "RPBE": [-5.11, -10.76, -11.8, -12.83]}}, "AlH3(N(CH3)3)": {"reaction": "AlH3(N(CH3)3)(g) → AlN(s) + 3 CH4(g)", "electronic energy, and free energy at 200, 300 and 400 °C with each gas at 1 bar, in eV": {"rev-vdW-DF2": [-4.87, -5.97, -6.21, -6.44], "r²SCAN+rVV10": [-5.29, -6.39, -6.63, -6.86], "optB88-vdW": [-4.94, -6.04, -6.27, -6.5], "RPBE": [-4.98, -6.09, -6.32, -6.55]}}}, "decomposition_in_the_gas": {"method": "Single points in Gaussian bases in our DFT code, on PBE0-D3(BJ) structures, for the single steps that a search with the learned potential OrbMol-v2 found likeliest. Saddles have transition-state theory's rates, and bonds that break without one a ceiling, from rejoining at every collision. Surfaces, chains and routes of several steps aren't counted, and can be far faster. Against 5 measured rates of silanes' and aluminium alkyls' eliminations at high pressure, the rates were off by a mean factor of 18.1 in ωB97M-V, 19.8 in PBE0-D3(BJ) and 86.0 in r²SCAN-D4. So ωB97M-V missed our pass mark (tenfold, with differences under 50% off and 85% right in sign). No transition metal's rate was checked, nor the slowing at low pressure. These rates aren't in the simulation.", "Ni(dmap)2": {"fastest_at_400_°C": "Ni(dmap)2 → NiH(dmap) + CH3N(CH3)CH2C(CH3)O", "doubts": ["Some of these results are doubtful; see the notes after them."], "log10 of the calculated channels' forward rate per second at 200, 300 and 400 °C": {"ωB97M-V": [-4.7, -1.4, 0.9], "PBE0-D3(BJ)": [-3.3, -0.3, 1.9], "r²SCAN-D4": [-3.3, 0.2, 2.5], "ωB97M(2)": [-8.7, -3.2, 0.1], "CCSD(T)": [-6.8, -1.6, 0.8]}, "notes_on_the_results": {"doubts": ["The total lacks Ni(dmap)2 → Ni(dmap)(CH3) + CH3N(CH3)CH2CHO, which has no rate but may be faster.", "The fastest channel, Ni(dmap)2 → NiH(dmap) + CH3N(CH3)CH2C(CH3)O, needs a change of spin, so its real rate may be lower by many powers of ten.", "ωB97M-V's energy of Ni(dmap)2 → NiH(dmap) + CH3N(CH3)CH2C(CH3)O is 44 kJ/mol below CCSD(T)'s 293 (both electronic), so the main value is unsure.", "The energy of Ni(dmap)2 → NiH(dmap) + CH3N(CH3)CH2C(CH3)O by ωB97M(2) lies 49 kJ/mol outside the other functionals' 243 to 262 (all electronic). Either side may be wrong."]}}, "AlH3(N(CH3)3)": {"fastest_at_400_°C": "AlH3(N(CH3)3) → AlH3 + N(CH3)3", "log10 of a ceiling on the calculated channels' forward rate per second at 200, 300 and 400 °C": {"ωB97M-V": [2.3, 4.2, 5.3], "PBE0-D3(BJ)": [2.3, 4.2, 5.3], "r²SCAN-D4": [2.0, 4.1, 5.2], "ωB97M(2)": [2.2, 4.2, 5.3], "CCSD(T)": [2.1, 4.1, 5.3]}}}}, "one_simulated_cycle": {"about": "Only the largest amounts are given.", "doses": [{"dose": "Ni(dmap)2", "gases_given_off_less_taken_up": {"CH3N(CH3)CH2C(CH3)O(g)": 0.45, "H2(g)": 0.35, "Ni(dmap)2(g)": -0.23, "HCN(g)": 0.005}, "left_after_its_purge": {"Al*": 15, "CHC*": 3.6, "Al(dmap)*": 2.7, "C2*": 0.8, "O*": 0.18, "C2H2*": 0.11}}, {"dose": "AlH3(N(CH3)3)", "gases_given_off_less_taken_up": {"H2(g)": 3800, "AlH3(N(CH3)3)(g)": -2500, "N(CH3)3(g)": 2500, "C2H4(g)": 0.021, "HCN(g)": 0.0071, "H2O(g)": 0.006}, "left_after_its_purge": {"Al*": 15, "CHC*": 3.7, "Al(dmap)*": 2.7, "C2*": 0.68, "O*": 0.17, "C2H2*": 0.13}}]}, "simulated_window_up_to_400_°C": {"rev-vdW-DF2": "none", "r²SCAN+rVV10": "none", "optB88-vdW": "none", "RPBE": "none", "agreement": "No functional has one.", "rev-vdW-DF2, if every adsorbate crowds every other": "none"}}